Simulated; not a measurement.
{"formula": "La6Pt2AuN", "space_group": "P2_1/c", "property": "orbital make-up of the electronic states", "method": {"name": "r²SCAN, with Löwdin's projections of the states", "program": "our DFT code", "known_error": "In our tests on 61 crystals, our DFT code and VASP agreed within 0.05 eV on a centre and 1 point on a share nine times in ten, but another choice of orbitals often changes a share by 10 to 60% of itself, and typically moves a centre by 0.1 eV, or by 0.3 for an early metal's d and 0.7 for a metal's p."}, "notes": ["Our DFT code projects the states on free atoms' orbitals, made orthogonal by Löwdin's method, and our own script averages over energy, so counts and shares are approximate.", "A shell's centre is the mean energy of the middle 80% of its filled states, over all its element's atoms, and its marks are the means around their 10% and 90% points. Its count includes its share of the bonds, so a formally empty shell has one too.", "What a shell has below the lowest energy that is counted, as in the 2s bands of N, O and F, is left out, so its count can be short.", "Energies are from the Fermi level, and states are counted down to −12 eV. A shell may have gaps between its marks, so its centre is a mean and needn't be a level. Weight in a distant band can pull a mark far out, and the centre too.", "Densities of states are of both spins, and are converged to about 5%, except beside narrow peaks and in dips. Those at the Fermi level are averaged over about 0.1 eV, so beside a steep edge they take in its tail.", "The rest of the states lies in shells that aren't named, such as most elements' outer s, or in no orbital, as between the atoms. Most metals' empty p shells aren't projected on, so their neighbours' counts and shares take in part of that weight.", "The d shell of La is wide enough to take in part of the neighbours' states, so its weight in the filled states and at the Fermi level can be too high.", "The f shell of La is empty in the free atom, so its count is mixed in from other states, and its weight in the filled states and at the Fermi level depends much on the projection.", "These states are calculated without spin–orbit coupling, which would split Au 5d and Pt 5d."], "caution": "The crystal's structure or ground state is in some doubt; see the notes after the results.", "structure": {"cell": {"a": 6.907, "b": 7.563, "c": 12.495, "beta": 120.97}, "sites": [["La", "4e", 0.1202, 0.0529, 0.2717], ["La", "4e", 0.2697, 0.655, 0.0725], ["La", "4e", 0.421, 0.2004, 0.0708], ["Pt", "4e", 0.3212, 0.1088, 0.7664], ["Au", "2a", 0, 0, 0], ["N", "2d", 0.5, 0, 0.5]], "relaxed_in": "r²SCAN", "starting_structure": "a calculated one from the Alexandria database"}, "values": {"filled_shells": {"La 5d": {"electrons_per_atom": 2.0, "centre_eV": -1.98, "lower_mark_eV": -4.4, "upper_mark_eV": -0.2}, "La 4f": {"electrons_per_atom": 0.2, "centre_eV": -2.15, "lower_mark_eV": -4.2, "upper_mark_eV": -0.2}, "Pt 5d": {"electrons_per_atom": 8.9, "centre_eV": -3.43, "lower_mark_eV": -3.8, "upper_mark_eV": -3.0}, "Au 5d": {"electrons_per_atom": 9.5, "centre_eV": -5.39, "lower_mark_eV": -5.5, "upper_mark_eV": -5.2}, "N 2p": {"electrons_per_atom": 3.9, "centre_eV": -3.06, "lower_mark_eV": -3.8, "upper_mark_eV": -2.3}}, "states_at_the_fermi_level_per_eV_per_atom": 0.82, "mean_states_per_eV_per_atom_in_ranges_from_the_fermi_level": {"−1.5 to 0 eV": 0.66, "−0.3 to 0 eV": 0.91, "0 to 0.3 eV": 0.84, "0 to 1.5 eV": 1.12}, "shares_at_the_fermi_level_percent": {"La 5d": 71, "La 4f": 7, "Pt 5d": 3, "N 2p": 1, "Au 5d": 1, "the rest": 17}, "states_at_the_fermi_level_per_eV_per_atom_of_its_element": {"La 5d": 0.97, "La 4f": 0.095, "Pt 5d": 0.14, "Au 5d": 0.062, "N 2p": 0.1}}, "ground_state": {"method": "r²SCAN", "program": "our DFT code", "energy_above_hull_meV_per_atom": 77, "magnetic_order": "ferromagnetic", "kind_of_order_is_decided_in_this_method": false}, "notes_on_the_results": {"notes": ["Within 1.5 eV of the Fermi level the density of states, per eV and atom and averaged over about 0.1 eV, is highest (1.36) at the upper end of that range. Within 1.5 eV of the Fermi level it is lowest (0.14) at the lower end of that range.", "The remaining notes are on the crystal's structure and ground state.", "The magnetic order is undecided, since a rougher run with opposed spins, which are slight within the atomic spheres, ended near or below parallel spins and wasn't followed up. DFT often gives a metal weak moments that the real one lacks, so this one's may not be real."]}, "run_times": {"this_property": ["Our DFT code, r²SCAN single point with density of states (20 atoms, 100 k-points, 540-point k-mesh for the density of states, spin-polarised): 20 min on 16 vCPUs (Intel Xeon)."]}}